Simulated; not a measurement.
{"step": "H in the O vacancy → the vacancy + H on a nearby anion, in a cell of charge +1", "site": "a vacancy of O", "place": "0.8 Å into the amorphous Al₂O₃ from interface 1, the Ga face, (0001), of GaN under Al₂O₃", "stack": "Al₂O₃ on GaN(0001)", "series": ["the reactions of one O vacancy (at O157, a vacancy of O) in a stack of Al₂O₃ on GaN(0001), by the reagent", "the step H in the O vacancy → the vacancy + H on a nearby anion, in a cell of charge +1, at the O vacancy of amorphous Al₂O₃ in a stack of Al₂O₃ on GaN(0001), by its depth at interface 1, the Ga face, (0001), of GaN under Al₂O₃"], "model": "The clean cell has 285 atoms and is 11.5 × 11.5 Å in the plane. It repeats 13 Å of GaN and 11 Å of amorphous Al₂O₃, with no vacuum. The cell is a periodic stack of 13 Å of GaN(0001), at its own r²SCAN lattice in the plane, and 11 Å of amorphous Al₂O₃, of about 3.2 g/cm³. The channel's two faces have 14 Ga–O, 12 N–Al, 3 N–H and 1 Ga–H bonds. The film has just enough oxygen to close every shell. The learned potentials NEP89 and PET-MAD melted the film and cooled it over about 110 ps, with restraints that kept the faces' chosen bonds, the layers and a small dipole, and hindered its crystallising. It was chosen from several such quenches for a clean gap and a weak field in the channel, in r²SCAN. r²SCAN made and undid 24 defects in it, to let it settle, and relaxed its atoms and its period. A real interface has many local structures, and this is only one model. The disorder of so small a cell leaves a built-in field of about 0.9 V/nm in the film, in HSE06, which shifts its levels with depth. The Al₂O₃ has partly ordered, following the crystal, with its O in five planes, so it is no true glass, though its band edges are taken as the glass's.", "method": "Plane-wave PAW DFT in our DFT code, with waves that fade out about a cutoff of 510 eV and end at 561, the one k-point (¼, ¼, ¼) and 0.01 eV of Gaussian smearing. A model of springs sketched routes for this step, with its possible partners and the sides from which they meet. A learned potential followed those, and proposed 4 routes. The meta-GGA r²SCAN took a single point at each one's top, and relaxed the ends of each, with all atoms free in a fixed lattice. It ran a climbing-image nudged elastic band of five inner images on 3 of them, and the one with about the lowest top is given, with a preference for the named bonds and for low ends. The screened hybrid HSE06 then relaxed that route's ends and band again. The values in the double range-separated hybrid HISS are single points on HSE06's structures. A charge's periodic images are removed by this study's own solution of Komsa and Pasquarello's model for layered dielectrics. A band edge is the bulk's in the same functional, lined up by the potential in its layer. Every functional's start, top and end were solved with a search for lower electronic states. This is one step at one site of one model, and another mechanism can be lower. The energies have no vibrations, tunnelling or temperature.", "known_errors": "Against 10 measured activation energies of H₂'s reaction with dangling bonds and of the H's loss, with zero-point terms, HSE06 was 0.35 eV off on average (16% of their size). That missed our marks, but beat predicting no change between like cases. The others' mean misses were: HISS 0.36 eV (17%), r²SCAN 0.39 eV (18%). At the Si and Ge of a channel, its barriers counted from H₂ in the gas were on average 0.33 eV too low (21%), and its energies to free an H atom 0.48 eV too high (18%). Some of the measured barriers count from H₂ dissolved in the oxide, which could move that first error by 0.1 eV (6%) either way. Those are all in Si, SiGe, SiC or SiO₂, and no other material's, passivant's or step's energy was checked. In 162 cases drawn at random, a wider search from another seed found a top over 0.1 eV lower in r²SCAN for 11, by up to 1.05 eV (65% of its barrier). In 124 cases, VASP's r²SCAN barrier on the same structures differed by 0.01 eV on average (0.9%).", "notes": ["In r²SCAN another route's end, with the products placed otherwise, lies 0.67 eV under this one's, so the barrier from there is that much higher."], "conventions": "The reaction energy is the end's less the start's. Each is this route's own local minimum, with the reactants or the products side by side, and their lowest form can lie well under it. Atoms keep their numbers in the clean stack, but for added ones and the site's own H, which follow those, and z runs across the layers. Each near atom is given in one periodic image, so a bond may cross the cell's edge. An IAO charge is an atom's charge in our DFT code's intrinsic atomic orbitals. This thin cell's gap is wider than the bulk's, so it can hold a carrier on atoms that it would leave in a thick layer.", "bonds_in_HSE06": {"broken": ["Ga142–H286", "O155–Al213", "O161–Al200", "O206–Al214", "Al214–O238"], "formed": ["Ga142–Al214", "O155–Al228", "O161–Al214", "O206–H286"]}, "barrier_eV": {"HSE06": 2.41, "HISS": 2.6, "r²SCAN": 2.48}, "reverse_barrier_eV": {"HSE06": 0.74, "HISS": 0.81, "r²SCAN": 0.63}, "reaction_energy_eV": {"HSE06": 1.67, "HISS": 1.78, "r²SCAN": 1.85}, "agreement_of_the_functionals": {"spread_of_the_barrier": "0.19 eV, or 8% of HSE06's barrier", "all_give_the_reaction_energy_one_sign": true}, "paths": {"HSE06": {"distance_along_it_angstrom": [0.0, 0.83, 1.73, 2.64, 3.49, 4.39, 5.42], "uncorrected_energy_eV": [0.0, 0.26, 0.59, 1.33, 2.42, 1.8, 1.67], "lengths_angstrom": {"Ga142–Al214": [3.69, 3.45, 3.23, 3.08, 2.88, 2.73, 2.68], "Ga142–H286": [1.65, 1.7, 1.72, 1.72, 2.11, 2.74, 3.14], "O155–Al213": [2.07, 2.43, 2.65, 2.7, 2.71, 2.71, 2.75], "O155–Al228": [2.91, 2.56, 2.19, 2.09, 2.08, 2.07, 2.06], "O161–Al200": [1.86, 1.88, 1.97, 2.21, 2.26, 2.35, 2.4], "O161–Al214": [3.33, 3.13, 2.61, 1.87, 1.82, 1.81, 1.82], "O206–Al214": [1.8, 1.79, 1.86, 2.67, 2.79, 3.08, 3.2], "O206–H286": [2.64, 2.52, 2.44, 2.21, 1.35, 0.98, 0.97], "Al214–O238": [1.89, 2.3, 2.9, 3.23, 3.32, 3.39, 3.39], "Al214–H286": [2.37, 1.97, 1.75, 1.78, 1.99, 2.4, 2.6]}}, "r²SCAN": {"distance_along_it_angstrom": [0.0, 0.85, 1.69, 2.62, 3.48, 4.29, 5.31], "uncorrected_energy_eV": [0.0, 0.25, 0.55, 1.36, 2.49, 1.98, 1.84], "lengths_angstrom": {"Ga142–Al214": [3.67, 3.46, 3.24, 3.07, 2.87, 2.73, 2.67], "Ga142–H286": [1.64, 1.68, 1.71, 1.71, 2.13, 2.7, 3.13], "O155–Al213": [2.07, 2.42, 2.64, 2.7, 2.7, 2.7, 2.75], "O155–Al228": [2.91, 2.53, 2.19, 2.09, 2.08, 2.07, 2.06], "O161–Al200": [1.86, 1.88, 1.95, 2.19, 2.23, 2.32, 2.37], "O161–Al214": [3.32, 3.15, 2.68, 1.88, 1.83, 1.81, 1.83], "O206–Al214": [1.81, 1.8, 1.83, 2.68, 2.78, 3.06, 3.19], "O206–H286": [2.64, 2.53, 2.44, 2.24, 1.34, 0.98, 0.97], "Al214–O238": [1.89, 2.22, 2.85, 3.2, 3.28, 3.36, 3.36], "Al214–H286": [2.36, 2.02, 1.75, 1.78, 1.99, 2.35, 2.62]}}}, "hydrogen's_vibrations_in_r²SCAN": {"moving_atoms_with_all_others_held": ["H286"], "harmonic_modes_per_cm": {"start": [708, 728, 1607], "top": ["1250i", 902, 1253], "end": [464, 931, 3505]}, "zero_point_energy_to_add_eV": {"barrier": {"H": -0.055, "D": -0.039}, "reverse_barrier": {"H": -0.17, "D": -0.12}, "reaction_energy": {"H": 0.115, "D": 0.081}}}, "rates": {"about": "Estimates as (kT/h) exp(−barrier/kT), with any zero-point term above, and with no entropy or tunnelling. They are for atoms that already lie as at that end, so the supply of a reactant isn't in them. A barrier under 0.15 eV has none, nor has a path with no top between its ends, or an end that is held or that lies over a dip. The isotope ratio is from the harmonic partition functions of the modes above. An error of 0.1 eV is a factor of 18 at 125 °C, and of 6 at 400 °C.", "forward at 125 °C": {"log10_per_second": {"HSE06": -16.9, "HISS": -19.3, "r²SCAN": -17.8}, "spread_in_decades": 2.4, "rate_over_that_with_D_for_every_moving_H": 1.8}, "forward at 400 °C": {"log10_per_second": {"HSE06": -4.5, "HISS": -5.9, "r²SCAN": -5.0}, "spread_in_decades": 1.4, "rate_over_that_with_D_for_every_moving_H": 1.6}, "reverse at 125 °C": {"log10_per_second": {"HSE06": 5.7, "HISS": 4.8, "r²SCAN": 7.1}, "spread_in_decades": 2.3, "rate_over_that_with_D_for_every_moving_H": 4.8}, "reverse at 400 °C": {"log10_per_second": {"HSE06": 8.9, "HISS": 8.4, "r²SCAN": 9.7}, "spread_in_decades": 1.3, "rate_over_that_with_D_for_every_moving_H": 2.7}}, "electrons_in_HSE06": {"gap of GaN, eV": 3.21, "start": {"iao_charges": {"H286": -0.18, "Al214": 1.33, "Ga142": 0.74, "Al200": 1.29, "O206": -0.89}}, "top": {"iao_charges": {"H286": 0.17, "Al214": 1.16, "Ga142": 0.57, "Al200": 1.31, "O206": -0.87}, "localised orbitals over the valence edge of GaN": [{"eV": -0.2, "spin": "both", "filling": 1.0, "largest_shares": {"H286": 0.21, "O206": 0.14, "Ga142": 0.1, "N128": 0.09}}, {"eV": 4.62, "spin": "both", "filling": 0.0, "largest_shares": {"Ga142": 0.09, "Al214": 0.07, "H286": 0.06, "N124": 0.04}}]}, "end": {"iao_charges": {"H286": 0.41, "Al214": 1.05, "Ga142": 0.45, "Al200": 1.28, "O206": -0.77}, "localised orbitals over the valence edge of GaN": [{"eV": 0.35, "spin": "both", "filling": 1.0, "largest_shares": {"Ga142": 0.25, "Al214": 0.16, "N128": 0.12, "H286": 0.06}}]}}, "ends_in_HSE06": {"start": [{"atom": "H286", "bonds_angstrom": {"Ga142": 1.65}}, {"atom": "Al214", "bonds_angstrom": {"O177": 1.749, "O156": 1.774, "O206": 1.804, "O238": 1.887}, "bond_angles_degrees": [83.0, 99.1, 101.7, 113.0, 116.0, 141.7]}, {"atom": "Ga142", "bonds_angstrom": {"H286": 1.65, "N128": 1.927, "N129": 1.928, "N124": 1.945}, "bond_angles_degrees": [103.4, 109.3, 109.9, 110.1, 110.3, 113.6]}, {"atom": "Al200", "bonds_angstrom": {"O162": 1.829, "O161": 1.855, "O278": 1.864, "O232": 1.867, "O177": 1.901}}, {"atom": "O206", "bonds_angstrom": {"Al174": 1.793, "Al214": 1.804, "Al276": 1.809}, "bond_angles_degrees": [111.9, 113.9, 133.2]}], "end": [{"atom": "H286", "bonds_angstrom": {"O206": 0.968}}, {"atom": "Al214", "bonds_angstrom": {"O156": 1.747, "O177": 1.76, "O161": 1.819, "Ga142": 2.683}, "bond_angles_degrees": [90.8, 93.6, 104.0, 111.0, 117.2, 131.9]}, {"atom": "Ga142", "bonds_angstrom": {"N129": 1.997, "N128": 2.012, "N124": 2.017, "Al214": 2.683}, "bond_angles_degrees": [74.3, 101.9, 103.9, 104.6, 126.4, 131.0]}, {"atom": "Al200", "bonds_angstrom": {"O278": 1.749, "O162": 1.756, "O232": 1.837, "O177": 1.891}, "bond_angles_degrees": [84.8, 90.1, 94.9, 109.0, 115.1, 161.7]}, {"atom": "O206", "bonds_angstrom": {"H286": 0.968, "Al276": 1.792, "Al174": 1.81}, "bond_angles_degrees": [113.5, 114.7, 124.6]}]}, "near_atoms_in_HSE06_angstrom": {"start": {"H286": [0.53, 0.44, -0.59], "O206": [-0.7, -0.78, 1.4], "Al214": [0.92, -1.38, 0.87], "Ga142": [0.3, 0.53, -2.22], "O177": [1.93, -0.18, 1.64], "Al276": [-2.31, -0.68, 0.59], "Al174": [-0.76, -0.51, 3.18], "Al200": [2.25, 1.35, 0.56], "O153": [-2.0, -2.03, -0.5], "O156": [1.72, -2.2, -0.48], "N124": [-1.47, -0.02, -2.79], "O154": [-2.93, 0.79, -0.19], "O161": [3.4, 0.36, -0.51], "O278": [1.09, 2.32, 1.65], "N128": [1.61, -0.7, -2.92], "N129": [0.68, 2.31, -2.85], "Ga141": [1.21, -2.47, -2.3], "O207": [-0.58, 1.2, 3.51], "O162": [2.11, 2.87, -0.45], "O169": [0.07, -1.78, 4.07], "O217": [-2.44, -0.48, 3.51], "O238": [0.96, -3.11, 1.64], "O234": [-3.43, -1.82, 1.48], "Ga146": [3.35, -0.17, -2.28], "Al228": [0.96, 3.79, 0.64], "Al283": [1.2, -3.03, 3.43], "Al279": [2.56, -3.67, 0.35], "Al213": [-0.13, -4.66, 0.98], "O155": [1.47, -4.93, -0.3]}, "top, those over 0.1 Å from the start": {"H286": [0.0, 0.0, 0.0], "O206": [-0.74, -0.36, 1.07], "Al214": [1.84, -0.75, 0.08], "Ga142": [0.31, 0.44, -2.04], "O177": [1.9, 0.1, 1.61], "Al276": [-2.38, -0.6, 0.48], "Al174": [-0.58, -0.37, 2.83], "Al200": [2.21, 1.78, 0.73], "O153": [-2.1, -2.02, -0.54], "O156": [1.9, -2.39, -0.49], "O154": [-3.07, 0.83, -0.28], "O161": [3.28, 0.2, -0.49], "O278": [1.06, 2.66, 1.69], "N129": [0.68, 2.22, -2.78], "Ga141": [1.24, -2.57, -2.31], "O207": [-0.48, 1.27, 3.45], "O162": [2.12, 3.07, -0.46], "O169": [0.08, -1.74, 3.66], "O217": [-2.32, -0.26, 3.32], "O238": [1.05, -3.62, 1.55], "Ga146": [3.39, -0.21, -2.38], "Al228": [0.94, 4.26, 0.57], "Al283": [1.18, -3.04, 3.24], "Al279": [2.51, -3.95, 0.4], "Al213": [-0.33, -4.68, 1.18], "O155": [1.74, -5.41, -0.4]}, "end, those over 0.1 Å from the start": {"H286": [-0.34, 0.2, 1.05], "O206": [-0.98, -0.41, 1.45], "Al214": [1.83, -0.7, -0.05], "Ga142": [0.37, 0.45, -1.99], "O177": [1.86, 0.1, 1.51], "Al276": [-2.5, -0.61, 0.53], "Al174": [-0.86, -0.49, 3.26], "Al200": [2.13, 1.79, 0.71], "O156": [1.88, -2.38, -0.51], "O154": [-3.03, 0.86, -0.25], "O161": [3.36, 0.16, -0.54], "O278": [0.93, 2.61, 1.68], "Ga141": [1.26, -2.56, -2.34], "O162": [2.1, 3.11, -0.45], "O169": [0.07, -1.79, 3.95], "O217": [-2.51, -0.59, 3.71], "O238": [1.01, -3.55, 1.59], "Ga146": [3.42, -0.21, -2.43], "Al228": [0.91, 4.29, 0.54], "Al283": [1.18, -3.05, 3.3], "Al279": [2.5, -3.9, 0.39], "Al213": [-0.35, -4.62, 1.22], "O155": [1.74, -5.38, -0.39]}}, "other_routes_in_r²SCAN": ["Its top lies 0.29 eV over the given one's.", "Its top lies 0.30 eV over the given one's."], "run_times": ["r²SCAN relaxation in our DFT code (285 atoms): 92 s on 16 vCPUs (AMD EPYC).", "r²SCAN single point with a search for lower states in our DFT code, 4 runs (285 atoms): 141 to 224 s each on 16 vCPUs (AMD EPYC, Intel Xeon).", "sketches of the reaction's routes from a model of springs: 4 s on 2 vCPUs (AMD EPYC).", "searches for saddles and their ends with a learned potential, and not DFT (285 atoms): 85 s on one shared H100.", "r²SCAN single point in our DFT code, 4 runs (285 atoms): 51 to 96 s each on 16 vCPUs (AMD EPYC, Intel Xeon).", "r²SCAN relaxation of a reaction's end in our DFT code, 8 runs (285 atoms): 78 to 185 s each on 16 vCPUs (AMD EPYC, Intel Xeon).", "r²SCAN elastic band in our DFT code, 3 runs (285 atoms): 825 to 1,454 s each on 16 vCPUs (AMD EPYC, Intel Xeon).", "HSE06 relaxation in our DFT code (285 atoms): 342 s on 16 vCPUs (AMD EPYC).", "HSE06 single point with a search for lower states in our DFT code (285 atoms): 611 s on 32 vCPUs (AMD EPYC).", "HSE06 relaxation of a reaction's end in our DFT code, 2 runs (285 atoms): 13 to 15 s each on one H200.", "HSE06 elastic band in our DFT code (285 atoms): 86 s on one H200.", "HSE06 single point with a search for lower states in our DFT code, 3 runs (285 atoms): 35 to 40 s each on one H200.", "HISS single point with a search for lower states in our DFT code, 3 runs (285 atoms): 51 to 81 s each on one H200.", "HISS single point with a search for lower states in our DFT code (285 atoms): 607 s on 32 vCPUs (AMD EPYC).", "r²SCAN displacements of hydrogen in our DFT code, 3 runs (285 atoms): 143 to 420 s each on 16 vCPUs (AMD EPYC, Intel Xeon)."]}